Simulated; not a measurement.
{"formula": "Ba2MgAu3Bi4", "space_group": "P-4m2", "property": "Mössbauer parameters", "of": {"nucleus": "197Au"}, "method": {"name": "r²SCAN+rVV10", "program": "dft", "known_error": "Those of linear gold(I) were 11 to 38% too small, and those of square-planar gold(III) up to 1.9 mm/s off, most of all where the measured one is near zero."}, "notes": ["Spin–orbit coupling is left out, which can move the gradients at and beside Au and Bi. In our tests it moved some heavy elements' by next to nothing, and Bi's in Bi₂Se₃ by over half."], "values": {"sites": {"Au1": {"isomer_shift_mm_per_s": null, "quadrupole_splitting_mm_per_s": -0.42, "Vzz_1e21_V_per_m2": -3.93, "asymmetry": 0, "Vzz_axis": "along c"}, "Au2": {"isomer_shift_mm_per_s": null, "quadrupole_splitting_mm_per_s": -0.7, "Vzz_1e21_V_per_m2": -6.6, "asymmetry": 0.04, "Vzz_axis": "along c (towards a neighbouring Bi)"}}}, "structure": {"cell": {"a": 4.902, "c": 12.063}, "sites": [["Ba", "2g", 0, 0.5, 0.2538], ["Mg", "1a", 0, 0, 0], ["Au", "1b", 0.5, 0.5, 0], ["Au", "2g", 0, 0.5, 0.6341], ["Bi", "1c", 0.5, 0.5, 0.5], ["Bi", "1d", 0, 0, 0.5], ["Bi", "2g", 0, 0.5, 0.8648]], "relaxed_in": "r²SCAN+rVV10", "starting_structure": "a calculated one from the Alexandria database"}, "ground_state": {"method": "r²SCAN+rVV10", "program": "dft", "energy_above_hull_meV_per_atom": 69, "magnetic_order": "none"}, "notes_on_the_results": {"notes": ["The parameters are for atoms at rest. Velocities are for the γ ray of 77.3 keV. The splitting has the sign of eQVzz, for the ground level's tabulated quadrupole moment Q of +547 mb (Stone, IAEA, INDC(NDS)-0833, 2021). A site's number counts its element's sites in the structure's order.", "At Au1 the isomer shift comes out as +1.07 mm/s.", "At Au2 the isomer shift comes out as +2.23 mm/s.", "By Löwdin's projections in the DFT code, Au1's d orbitals hold 9.78 electrons, and dxy + dx²−y² − (dxz + dyz)/2 − dz² is 0.00, with z along the axis of Vzz; Au2's d orbitals hold 9.70 electrons, and dxy + dx²−y² − (dxz + dyz)/2 − dz² is +0.01, with z along the axis of Vzz. These counts move charge from anions to cations, so they compare only between sites with like neighbours, and to about 0.03 electron. A positive imbalance makes Vzz more positive, but uneven p orbitals, which aren't counted, often outweigh it.", "The isomer shift is against a source in Pt, from the density at the nucleus by a straight line that is fitted to the measured shifts of 12 sites. It misses those by nearly a fifth of their range, so the shift isn't given as a value.", "The remaining notes are on the crystal's structure and ground state.", "Spin–orbit coupling takes the ground state's density of states at the Fermi level from 0.15 to 0.19 per eV per atom."]}, "run_times": {"this_property": ["r²SCAN+rVV10 single point with electric field gradients (10 atoms, 1,440 k-points): 68 s on 4 vCPUs (Intel Xeon).", "r²SCAN+rVV10 single point with electric field gradients on a coarser k-mesh as a check (10 atoms, 648 k-points): 52 s on 4 vCPUs (Intel Xeon).", "r²SCAN+rVV10 single point (10 atoms, 294 k-points): 49 s on 4 vCPUs (AMD EPYC).", "Together these used 11 vCPU-minutes."]}}